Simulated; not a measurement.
{"formula": "MnGeO3", "space_group": "Pbca", "property": "the elastic constants, and the bulk, shear and Young's moduli, in HSE06+D3", "method": {"name": "small strains in HSE06, starting from the crystal as relaxed in HSE06+D3", "program": "dft", "run_in": "HSE06+D3", "as_run": ["The DFT code strained the relaxed crystal in HSE06+D3. Its stresses aren't corrected for its coarse k-mesh, since we make no such correction for a magnetic insulator."], "by_quantity": ["bulk modulus, elastic constant C₁₁, elastic constant C₁₂, elastic constant C₁₃, elastic constant C₃₃, elastic constant C₄₄, elastic constant C₆₆, isotropic Poisson's ratio, isotropic shear modulus, isotropic Young's modulus: HSE06+D3; near a switch in D3"], "in_general": "The crystal is relaxed in HSE06, with D3 dispersion if its ground state is in HSE06+D3 or has layers, chains or molecules, and strained slightly along each independent direction, in its magnetic order. Each cell's atoms are relaxed on a coarse k-mesh, and r²SCAN's change of stress on a fine one corrects for that, except in magnetic, correlated or nearly gapless insulators. The moduli are Hill's means at 0 K. The DFT code relaxes the crystal and each strained cell's atoms, and gives the stresses. Our own scripts combine them and fit the constants."}, "notes": ["The DFT code strained the relaxed crystal in HSE06+D3. Its stresses aren't corrected for its coarse k-mesh, since we make no such correction for a magnetic insulator."], "caution": "Some of these results are doubtful; see the notes after them.", "values": {"bulk_modulus_in_HSE06+D3_in_GPa": "106 (near a switch in D3)", "shear_modulus_in_HSE06+D3_in_GPa": "47 (near a switch in D3)", "Young's_modulus_in_HSE06+D3_in_GPa": "123 (near a switch in D3)"}, "structure": {"cell": {"a": 5.436, "b": 19.2, "c": 9.184}, "sites": [["Mn", "8c", 0.1414, 0.1233, 0.1537], ["Mn", "8c", 0.151, 0.1227, 0.5161], ["Ge", "8c", 0.0344, 0.7294, 0.6568], ["Ge", "8c", 0.2014, 0.0275, 0.8372], ["O", "8c", 0.0221, 0.6808, 0.1603], ["O", "8c", 0.0433, 0.6908, 0.4885], ["O", "8c", 0.1117, 0.5549, 0.6863], ["O", "8c", 0.1759, 0.5684, 0.9855], ["O", "8c", 0.1838, 0.1935, 0.7233], ["O", "8c", 0.1956, 0.5628, 0.3395]], "relaxed_in": "HSE06+D3", "starting_structure": "a calculated one from the Materials Project"}, "notes_on_the_results": {"notes": ["Elastic constants in GPa (atoms relaxed under strains of about 1%, x along a and y in the plane of a and b): C₁₁ = 181, C₁₂ = 82.4, C₁₃ = 67.3, C₂₂ = 186, C₂₃ = 85.3, C₃₃ = 134, C₄₄ = 51.1, C₅₅ = 49.4, C₆₆ = 48.4.", "A polycrystal, by Hill's mean: bulk modulus 106 GPa, shear modulus 46.9 GPa, Young's modulus 123 GPa, Poisson's ratio 0.31."], "on_the_method": {"caveats": ["D3's coefficients change steeply with this crystal's size, which may have given it a false cell, energy, modulus or magnetic order."]}}, "run_times": {"this_calculation": ["HSE06+D3 relaxation in a fixed cell for the elastic constants, 7 runs (80 atoms, 4 k-points, spin-polarised): from 2.6 min (2 steps) to 7.6 min (5 steps) on 32 vCPUs (Intel Xeon), summing to 30 min."]}}